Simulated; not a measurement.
{"material": "amorphous SiO₂/largely crystalline HfO₂ with an oxide layer of 75% Ga and 25% Nb", "family": "dipole layers between amorphous silica and largely crystalline hafnia", "design": {"dopant": "Nb", "codopant": "Ga", "share": 75}, "added_cations_1e14_per_cm2": {"Ga": 5.44, "Nb": 1.81}, "method": "Learned potentials made this structure. NEP89 quenched the two films, and PET-MAD relaxed them, and then, with every mass set to 25 u, melted the middle of the stack at 5000 K, held it at 3200 K for 4.5 ps, cooled it to 1400 K in 9 ps and then to 100 K, and relaxed it. r²SCAN at 500 eV (PAW, Γ point, dipole correction) then relaxed it for up to 12 steps, towards 0.12 eV/Å. Atoms tagged 0 stayed where the potentials put them, and those tagged 2 moved as one body. The undoped stacks' and crystalline oxides' values were calculated beforehand in the DFT code, with the same PAW files. A threshold shift is the vacuum step of a blank, which is the same stack with a layer of HfO₂, less this stack's.", "check_against_measurements": "This method missed its check: for six elements, differences between mean shifts were 0.32 V off, where 0.25 was allowed and predicting no change gives 0.44. That supports a large change's direction, and not its size. The other quantities are unchecked. No measured shift was compared for Ga. No measured shift was compared for Nb.", "limits": "There is no silicon channel, gate metal or fixed charge, and the layer was put at the interface by hand. The potentials have no explicit long-range electrostatics. PET-MAD's energies favour large dipoles more than r²SCAN's do, so it probably exaggerates differences between layers. The slab's free faces can set its gap. The melt's height is fixed by an assumed volume for each oxide, which the added thickness mostly repeats.", "note": "This is one small glass. Its step scatters from glass to glass by 0.6 to 1.2 V, depending on the layer, so only the mean of many is a prediction. A state's shares are as the DFT code divides it among the atoms, and another division would give other shares.", "zero_of_the_shifts": "The blank only adds HfO₂ to HfO₂, which should shift nothing, yet its vacuum step lies 0.26 ± 0.05 V from that of the stack with no layer, for an unknown cause. So the zero of these shifts is unsure by about that much, and those from the blank were mostly more negative than the measured ones.", "threshold_shift_of_all_cells_V": {"mean": 0.107, "standard_error": 0.062, "cells": 126, "mean_from_the_stack_with_no_layer": 0.369}, "r2SCAN": {"vacuum_step_hafnia_less_silica_eV": -1.306, "slab_gap_eV": 3.466, "highest_filled_state_shares": {"O": 0.93, "Si": 0.0, "Hf": 0.06, "Ga": 0.01, "Nb": 0.0}, "lowest_empty_state_shares": {"O": 0.34, "Si": 0.02, "Hf": 0.02, "Ga": 0.0, "Nb": 0.61}, "threshold_shift_V": -0.383, "largest_force_left_eV_per_angstrom": 0.092, "dopants": {"Ga": {"effective_coordination_number": 3.99, "oxygen_bond_angstrom": 1.866, "share_of_its_oxygens_on_Si": 0.26, "share_of_its_oxygens_on_Hf": 0.78}, "Nb": {"effective_coordination_number": 4.13, "oxygen_bond_angstrom": 1.877, "share_of_its_oxygens_on_Si": 0.33, "share_of_its_oxygens_on_Hf": 0.56}}, "Si_O_Si_bridges": 43, "oxygens_on_one_Si": 10, "O_O_bonds": 0}, "structure_from_the_learned_potentials": {"cell_angstrom": [10.5, 10.5, 29.0], "elements": "O O O O O O O O O Si O O Si Si O Si Si Si O O O O O O O Si O O O O O Si O O O O O O O O O O Si Si Si O Si O O O Si O O O Si Si O O Si Si Si O Si O Si Si O O Si O Si Si O Hf O O O O O O O Hf Hf O O O Hf Hf O Hf O O O Hf Hf O Hf O O O Hf O O O O O O Hf O O O O Hf O O Hf O Hf Hf O O O O Hf O Hf O O O O O Hf O Hf Hf O Hf Hf O Hf O Hf O O O Ga O O Nb O O Nb Ga O Ga O O Ga O O Ga Ga O O O O", "tags": "1001000100101011101011011101100011011110001100100000001011101111101100002221211212211121211222111111121212112122211111221221121112222212212221221111111111111111111111", "positions_angstrom": [[4.42, 2.952, 8.715], [7.977, 2.748, 7.035], [0.426, 9.484, 7.617], [2.017, 9.274, 10.623], [2.584, 2.646, 5.907], [4.185, 0.449, 6.369], [9.515, 9.741, 5.431], [1.572, 5.5, 10.062], [2.039, 4.202, 7.934], [7.746, 1.691, 8.23], [3.251, 0.072, 12.607], [6.371, 1.012, 7.774], [3.142, 2.022, 9.228], [0.568, 9.525, 5.991], [6.889, 3.811, 12.978], [5.09, 4.327, 9.351], [1.387, 4.114, 10.892], [9.56, 9.828, 8.405], [0.708, 0.9, 10.922], [1.297, 8.131, 5.493], [8.38, 6.118, 10.396], [6.855, 10.307, 10.272], [8.597, 4.931, 5.793], [1.895, 10.293, 14.924], [7.45, 2.212, 9.756], [3.11, 0.534, 14.13], [0.085, 3.268, 6.405], [0.116, 9.313, 12.48], [6.579, 7.776, 9.944], [8.351, 9.051, 7.65], [9.152, 0.88, 8.235], [5.559, 10.349, 7.027], [5.628, 2.133, 14.743], [10.422, 3.428, 11.031], [2.138, 6.81, 7.669], [3.745, 0.842, 10.143], [9.857, 9.369, 9.929], [6.43, 1.396, 12.331], [2.34, 2.986, 10.255], [9.245, 4.48, 8.377], [2.243, 1.184, 8.06], [7.773, 6.522, 7.745], [7.308, 7.086, 11.215], [3.357, 10.072, 11.066], [9.147, 3.828, 6.869], [1.614, 5.299, 5.611], [6.763, 2.334, 13.642], [8.038, 7.598, 5.408], [1.598, 0.23, 5.658], [6.657, 4.666, 9.004], [1.607, 3.85, 6.415], [4.051, 5.562, 8.927], [10.165, 6.702, 6.773], [6.602, 9.758, 5.887], [7.344, 1.159, 11.004], [1.216, 6.734, 6.334], [2.159, 0.292, 17.792], [4.514, 4.695, 13.428], [5.792, 9.159, 9.781], [2.69, 1.112, 6.49], [5.714, 4.69, 12.304], [1.862, 4.44, 12.436], [0.513, 9.771, 11.019], [4.594, 9.068, 10.869], [10.277, 1.95, 11.721], [8.066, 5.465, 8.925], [5.045, 4.072, 10.968], [8.811, 1.274, 11.686], [8.619, 6.443, 6.372], [5.19, 9.317, 8.258], [2.451, 5.576, 8.682], [8.099, 9.102, 6.038], [5.484, 3.866, 21.775], [4.014, 7.367, 23.162], [2.719, 2.12, 23.537], [2.432, 5.033, 15.365], [5.161, 9.116, 23.588], [2.168, 7.081, 18.388], [9.712, 1.247, 19.164], [8.014, 3.868, 21.585], [6.415, 2.725, 17.307], [6.601, 5.616, 22.066], [1.35, 2.119, 22.062], [4.174, 2.6, 19.266], [9.041, 3.744, 18.349], [5.295, 5.176, 17.112], [1.351, 9.118, 22.06], [8.282, 3.079, 16.63], [10.412, 2.116, 23.589], [3.4, 0.447, 19.459], [7.737, 8.132, 12.366], [2.72, 9.121, 23.535], [2.718, 5.622, 23.536], [4.014, 0.366, 23.165], [9.329, 4.704, 19.945], [4.696, 0.198, 17.639], [2.542, 3.985, 19.432], [6.061, 7.03, 14.912], [0.241, 2.09, 13.263], [7.765, 0.481, 17.317], [5.983, 0.762, 16.209], [2.764, 7.368, 21.578], [7.543, 7.314, 17.196], [5.159, 5.616, 23.588], [1.69, 3.462, 17.754], [7.968, 5.619, 23.541], [6.811, 2.156, 19.904], [5.728, 3.794, 18.932], [0.234, 3.869, 21.776], [6.783, 9.28, 20.014], [0.235, 7.369, 21.775], [10.412, 9.118, 23.588], [9.265, 7.368, 23.168], [6.977, 9.624, 15.347], [1.705, 2.041, 19.924], [1.69, 6.752, 16.313], [0.257, 8.577, 17.008], [8.753, 9.213, 16.587], [4.013, 3.866, 23.166], [8.014, 0.368, 21.583], [9.277, 6.572, 19.371], [7.97, 2.12, 23.542], [8.016, 7.367, 21.583], [0.747, 1.759, 18.027], [0.922, 5.223, 19.979], [6.602, 2.118, 22.068], [1.131, 9.198, 20.01], [8.876, 9.019, 18.703], [3.707, 7.919, 16.437], [2.764, 0.368, 21.579], [5.486, 0.368, 21.775], [9.267, 0.367, 23.166], [0.235, 0.368, 21.772], [1.349, 5.62, 22.062], [0.328, 7.889, 18.887], [5.161, 2.117, 23.592], [6.602, 9.118, 22.065], [7.964, 0.457, 19.427], [5.488, 7.367, 21.774], [9.264, 3.867, 23.169], [7.97, 9.12, 23.54], [7.407, 7.506, 19.31], [2.762, 3.868, 21.581], [10.411, 5.618, 23.59], [10.491, 5.969, 16.882], [9.855, 1.397, 14.639], [2.927, 2.17, 14.222], [9.735, 10.147, 15.036], [5.446, 6.911, 16.679], [6.999, 5.384, 19.848], [8.881, 7.731, 15.028], [2.876, 4.027, 13.94], [8.883, 6.257, 16.122], [10.118, 2.119, 16.321], [3.288, 9.785, 16.588], [1.325, 7.542, 14.612], [5.456, 7.445, 18.574], [0.546, 9.087, 14.214], [6.23, 6.149, 11.991], [4.072, 5.319, 19.524], [7.281, 8.171, 14.128], [3.711, 7.279, 19.511], [3.822, 9.122, 19.731], [8.079, 2.036, 14.614], [4.299, 10.494, 15.114], [8.111, 4.718, 15.703]]}, "structure_after_r2SCAN": {"cell_angstrom": [10.5, 10.5, 29.0], "elements": "O O O O O O O O O Si O O Si Si O Si Si Si O O O O O O O Si O O O O O Si O O O O O O O O O O Si Si Si O Si O O O Si O O O Si Si O O Si Si Si O Si O Si Si O O Si O Si Si O Hf O O O O O O O Hf Hf O O O Hf Hf O Hf O O O Hf Hf O Hf O O O Hf O O O O O O Hf O O O O Hf O O Hf O Hf Hf O O O O Hf O Hf O O O O O Hf O Hf Hf O Hf Hf O Hf O Hf O O O Ga O O Nb O O Nb Ga O Ga O O Ga O O Ga Ga O O O O", "tags": "1001000100101011101011011101100011011110001100100000001011101111101100002221211212211121211222111111121212112122211111221221121112222212212221221111111111111111111111", "positions_angstrom": [[4.413, 2.95, 8.664], [7.977, 2.748, 7.035], [0.426, 9.484, 7.617], [2.037, 9.253, 10.49], [2.584, 2.646, 5.907], [4.185, 0.449, 6.369], [9.515, 9.741, 5.431], [1.564, 5.471, 10.057], [2.039, 4.202, 7.934], [7.746, 1.691, 8.23], [3.163, 0.003, 12.535], [6.371, 1.012, 7.774], [3.156, 2.016, 9.212], [0.568, 9.525, 5.991], [6.841, 3.624, 12.896], [5.084, 4.315, 9.321], [1.368, 4.072, 10.87], [9.56, 9.828, 8.405], [0.699, 0.853, 10.86], [1.297, 8.131, 5.493], [8.398, 6.107, 10.388], [6.934, 10.198, 10.168], [8.597, 4.931, 5.793], [1.751, 10.137, 14.818], [7.417, 2.184, 9.751], [2.974, 0.396, 14.067], [0.085, 3.268, 6.405], [0.143, 9.215, 12.374], [6.491, 7.655, 9.909], [8.351, 9.051, 7.65], [9.152, 0.88, 8.235], [5.559, 10.349, 7.027], [5.488, 1.93, 14.589], [10.404, 3.373, 10.982], [2.138, 6.81, 7.669], [3.774, 0.836, 10.117], [9.843, 9.321, 9.901], [6.366, 1.218, 12.217], [2.34, 2.959, 10.238], [9.245, 4.48, 8.377], [2.243, 1.184, 8.06], [7.773, 6.522, 7.745], [7.263, 7.009, 11.178], [3.357, 10.045, 10.996], [9.147, 3.828, 6.869], [1.614, 5.299, 5.611], [6.661, 2.142, 13.536], [8.038, 7.598, 5.408], [1.598, 0.23, 5.658], [6.657, 4.666, 9.004], [1.607, 3.85, 6.415], [4.051, 5.562, 8.927], [10.165, 6.702, 6.773], [6.602, 9.758, 5.887], [7.339, 1.058, 10.934], [1.216, 6.734, 6.334], [2.061, 0.025, 17.651], [4.49, 4.545, 13.388], [5.803, 9.092, 9.757], [2.69, 1.112, 6.49], [5.691, 4.565, 12.273], [1.83, 4.348, 12.425], [0.537, 9.719, 10.939], [4.622, 9.066, 10.863], [10.253, 1.888, 11.657], [8.066, 5.465, 8.925], [5.012, 4.009, 10.921], [8.794, 1.191, 11.621], [8.619, 6.443, 6.372], [5.19, 9.317, 8.258], [2.451, 5.576, 8.682], [8.099, 9.102, 6.038], [5.299, 3.612, 21.594], [3.83, 7.113, 22.982], [2.534, 1.866, 23.356], [2.414, 4.875, 15.332], [4.976, 8.863, 23.407], [1.996, 6.852, 18.232], [9.556, 0.982, 19.005], [7.829, 3.614, 21.404], [6.269, 2.479, 17.144], [6.416, 5.363, 21.885], [1.165, 1.866, 21.882], [4.013, 2.361, 19.093], [8.878, 3.503, 18.216], [5.167, 4.904, 16.945], [1.167, 8.865, 21.879], [8.169, 2.795, 16.506], [10.228, 1.863, 23.408], [3.275, 0.195, 19.324], [7.638, 8.095, 12.3], [2.535, 8.868, 23.354], [2.533, 5.369, 23.355], [3.83, 0.113, 22.984], [9.151, 4.472, 19.794], [4.617, -0.049, 17.543], [2.364, 3.735, 19.247], [5.908, 6.791, 14.755], [0.167, 1.997, 13.212], [7.657, 0.298, 17.145], [5.852, 0.571, 16.086], [2.58, 7.115, 21.397], [7.372, 7.017, 17.04], [4.974, 5.362, 23.407], [1.54, 3.167, 17.574], [7.784, 5.366, 23.361], [6.64, 1.896, 19.736], [5.562, 3.547, 18.759], [0.049, 3.615, 21.595], [6.615, 9.032, 19.838], [0.05, 7.115, 21.594], [10.228, 8.864, 23.407], [9.08, 7.114, 22.987], [6.806, 9.388, 15.256], [1.546, 1.783, 19.754], [1.553, 6.567, 16.16], [0.117, 8.375, 16.846], [8.615, 8.989, 16.418], [3.828, 3.612, 22.985], [7.83, 0.114, 21.402], [9.1, 6.322, 19.192], [7.786, 1.866, 23.362], [7.831, 7.113, 21.403], [0.621, 1.458, 17.88], [0.747, 4.969, 19.798], [6.417, 1.865, 21.887], [0.934, 8.95, 19.837], [8.689, 8.764, 18.516], [3.568, 7.695, 16.289], [2.579, 0.115, 21.398], [5.302, 0.115, 21.595], [9.082, 0.113, 22.986], [0.051, 0.114, 21.591], [1.165, 5.366, 21.881], [0.148, 7.643, 18.715], [4.976, 1.863, 23.412], [6.418, 8.864, 21.884], [7.801, 0.21, 19.253], [5.304, 7.113, 21.594], [9.08, 3.614, 22.988], [7.785, 8.867, 23.36], [7.231, 7.254, 19.137], [2.577, 3.615, 21.4], [10.227, 5.365, 23.409], [10.357, 5.765, 16.718], [9.748, 1.17, 14.492], [2.805, 2.024, 14.213], [9.58, 9.914, 14.856], [5.314, 6.642, 16.521], [6.822, 5.136, 19.683], [8.712, 7.49, 14.903], [2.848, 3.874, 13.902], [8.735, 5.993, 15.964], [9.986, 1.83, 16.2], [3.217, 9.538, 16.49], [1.199, 7.331, 14.445], [5.286, 7.19, 18.411], [0.467, 8.904, 14.103], [6.26, 6.014, 11.981], [3.891, 5.068, 19.336], [7.113, 7.976, 14.028], [3.545, 7.029, 19.326], [3.656, 8.863, 19.576], [7.954, 1.776, 14.498], [4.159, 10.308, 15.025], [8.015, 4.427, 15.56]]}, "run_times": ["melt and quench of 2 cells with the learned potential PET-MAD, 64 runs (166 atoms): 2,062 to 4,913 s each on 4 vCPUs (AMD EPYC, Intel Xeon).", "r²SCAN relaxation, 128 runs (166 atoms): 105 to 1,262 s each on 16 vCPUs (AMD EPYC, Intel Xeon).", "HSE06 single point, 4 runs (166 atoms): 441 to 734 s each on 16 vCPUs (AMD EPYC)."]}